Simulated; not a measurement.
{"formula": "CuMnSe2", "space_group": "P1", "property": "relaxed structure and formation energy", "method": {"name": "r²SCAN", "program": "dft", "known_error": "On magnetic metals in our tests, it missed measured formation enthalpies by 0.08 eV per atom and volumes by 2% on average. Its competing phases and elements may have used any of our builds. Put on one zero, their energies agreed within 0.13 meV per atom in nine of ten, but about one magnetic run in fifty ended in another state."}, "notes": ["A learned potential took the relaxation's first steps, and DFT finished it. No distortion of lower symmetry was looked for, except any that an order of spins or orbitals brings, so the crystal may be unstable against one.", "The hull is built from a list of measured and predicted phases of these elements, in the same method. Most of those were relaxed by a learned potential and then loosely by DFT, which in a few left the potential's cell as it was.", "In our tests the cohesive energies of 22 transition metals missed by 0.4 eV per atom on average, and a compound carries its elements' errors in proportion.", "The states at the Fermi level are averaged over about 0.1 eV.", "A label such as Cu1 counts that element's sites, in the structure's order.", "The formation energy is relative to fcc Cu, antiferromagnetic δ-Mn (lower in r²SCAN than its usual form) and trigonal Se.", "Without a U, r²SCAN can turn an insulating sulfide or selenide with moments into a metal, as r²SCAN did GaV₄S₈ in our tests, though most such metals had no gap in HSE06 either.", "r²SCAN can give a metal moments that are too large, or that the real one lacks, and can choose the wrong order."], "structure": {"cell": {"a": 3.985, "b": 6.608, "c": 6.914, "alpha": 113.49, "beta": 98.08, "gamma": 97.93}, "sites": [["Cu", "1a", 0, 0, 0], ["Cu", "1a", 0.5076, 0.06, 0.4714], ["Mn", "1a", 0.159, 0.436, 0.808], ["Mn", "1a", 0.6007, 0.6409, 0.3315], ["Se", "1a", 0.0335, 0.9829, 0.6368], ["Se", "1a", 0.489, 0.8542, 0.0905], ["Se", "1a", 0.6074, 0.4567, 0.5925], ["Se", "1a", 1.0006, 0.3986, 0.132]], "relaxed_in": "r²SCAN", "before_relaxation": {"source": "a calculated one from the Alexandria database", "space_group": "P1", "cell": {"a": 4.01, "b": 6.611, "c": 6.903, "alpha": 113.92, "beta": 98.64, "gamma": 97.98}, "sites": [["Cu", "1a", 0, 0, 0], ["Cu", "1a", 0.4919, 0.0609, 0.4635], ["Mn", "1a", 0.1486, 0.4279, 0.792], ["Mn", "1a", 0.5949, 0.6421, 0.3188], ["Se", "1a", 0.0235, 0.9836, 0.6314], ["Se", "1a", 0.485, 0.8436, 0.0773], ["Se", "1a", 0.6005, 0.4614, 0.5825], ["Se", "1a", 0.9951, 0.4011, 0.1229]]}}, "values": {"formation_energy_eV_per_atom": -0.515, "energy_above_hull_meV_per_atom": 64, "cohesive_energy_eV_per_atom": 3.56, "band_gap_eV": 0.0, "states_at_fermi_level_per_eV_per_atom": 0.33, "unenhanced_sommerfeld_coefficient_mJ_per_K2_per_mol_of_atoms": 0.77, "density_g_per_cm3": 5.68, "volume_Å3_per_atom": 20.19, "magnetic_order": "ferromagnetic", "kind_of_order_is_decided_in_this_method": true, "net_moment_μB_per_formula_unit": 4.0, "dimensions_of_bonding": 3, "is_polar": true, "nearest_neighbours_Å": {"Cu–Se": 2.37, "Mn–Se": 2.5}, "neighbours": {"Cu1": "4 Se (2 at 2.40, 1 at 2.42 and 1 at 2.49 Å) [CuSe₄, with angles of 90 to 125°]", "Cu2": "4 Se at 2.37 to 2.46 Å and 1 Mn at 2.64 Å [CuSe₄ tetrahedron, angles 102 to 122°]", "Mn1": "5 Se at 2.50 to 2.69 Å [MnSe₅ square pyramid]", "Mn2": "5 Se at 2.54 to 2.61 Å and 1 Cu at 2.64 Å", "Se1": "3 Cu (1 at 2.44, 1 at 2.46 and 1 at 2.49 Å) and 2 Mn at 2.58 and 2.69 Å", "Se2": "3 Cu (2 at 2.40 and 1 at 2.42 Å) and 2 Mn at 2.61 and 2.68 Å", "Se3 and Se4": "1 Cu at 2.37 to 2.42 Å and 3 Mn at 2.50 to 2.56 Å"}, "shortest_distances_of_other_pairs_Å": {"Mn–Mn": 3.42, "Cu–Cu": 3.43}, "lowest_mixture_of_other_formulas": [{"formula": "CuMn2Se4", "space_group": "Fd-3m", "share_of_atoms": 0.438, "formation_energy_eV_per_atom": -0.651, "structure_is_by_analogy": true}, {"formula": "Cu3Se2", "space_group": "P-42_1m", "share_of_atoms": 0.312, "formation_energy_eV_per_atom": -0.191, "structure_is_from": "the Materials Project"}, {"formula": "MnSe", "space_group": "F-43m", "share_of_atoms": 0.25, "formation_energy_eV_per_atom": -0.94, "structure_is_from": "the Materials Project"}], "energy_above_that_mixture_meV_per_atom": 64}, "notes_on_the_results": {"notes": ["Through its 4 Se, Cu1 shares an edge with 1 Mn, and corners with 6 Cu (Cu–Se–Cu 91 to 134°) and 7 Mn. Through its 4 Se, Cu2 shares edges with 3 Mn, and corners with 6 Cu (Cu–Se–Cu 91 to 134°) and 3 Mn. Through its 5 Se, Mn1 shares edges with 3 Cu and 1 Mn, and corners with 3 Cu and 6 Mn (Mn–Se–Mn 105 to 139°). Through its 5 Se, Mn2 shares edges with 1 Cu and 1 Mn, and corners with 7 Cu and 6 Mn (Mn–Se–Mn 103 to 139°).", "Another structure of this formula, one built by analogy with a form of CuFeSe₂, in space group P-42m, lies 7 meV per atom below the crystal. That structure has a formation energy of −0.522 eV per atom and 22.5 Å³ per atom, and is listed with 8 atoms in its primitive cell. On its own mesh of k-points, that structure's gap is zero in r²SCAN (a full calculation may find another magnetic order, and a gap that differs by about 1 eV).", "The MnSe in the mixture lies 40 meV per atom below its usual form, which is in space group Fm-3m (COD 1541251)."]}, "run_times": {"relaxation_and_ground_state": ["The learned potential PET-OMat, first guess at the structure, which DFT may not use (8 atoms): 10 s on 4 vCPUs (AMD EPYC).", "r²SCAN single point (8 atoms, 60 k-points, spin-polarised): 32 s on 4 vCPUs (Intel Xeon).", "r²SCAN single point, 24 runs (spin-polarised): from 12 s (8 atoms, 324 k-points, light settings) to 92 s (16 atoms, 180 k-points, light settings) on 16 vCPUs, summing to 20 min.", "r²SCAN relaxation, 2 runs (spin-polarised, 5 steps): 28 s (8 atoms, 280 k-points) and 90 s (16 atoms, 5×5×5 k-mesh) on 16 vCPUs.", "r²SCAN single point with band energies, 4 runs (8 atoms, 672 k-points, spin-polarised): from 35 s (bands at 37 k-points) to 98 s (bands at 30 k-points) on 16 vCPUs, summing to 5.3 min.", "Together these used 7.3 vCPU-hours."]}}